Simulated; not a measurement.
{"material": "amorphous H₄₂C₂₃N₁₈Si₁₇ at 2.080 g/cm³", "nominal_atomic_percent": {"C": 23.0, "H": 42.0, "N": 18.0, "Si": 17.0}, "how_its_cells_were_made": "Learned potentials (NEPs) cooled 6 melts of about 141 atoms (starting temperature 3800 to 4000 K) at 8.2 to 35 K/ps, at the stated density. Of several coolings of each, the amorphous one of lowest energy was annealed by the learned potential PET-MAD. The amorphous ones were 6 from NEP89. VASP, in r²SCAN+rVV10 without spin, then relaxed each glass's atoms at 0 K. Springs hindered gas molecules from forming while it was hot. The density is an input. So fast a quench leaves far more dangling bonds than a real film has, and the composition may really crystallise or unmix.", "remarks": ["Some of these results are doubtful; see the notes after them."], "cell": "Number 5 of 6. One cell's values scatter about the glass's.", "atoms_in_the_cell": {"C": 33, "H": 59, "N": 25, "Si": 24}, "structure": {"method": "A learned potential's quench, last relaxed in r²SCAN+rVV10 by our DFT code.", "cubic_cell_side_angstrom": 10.572, "positions_angstrom": {"C": [[8.25, 4.81, 4.29], [9.38, 9.63, 4.15], [8.97, 9.13, 2.96], [9.8, 8.44, 1.94], [7.52, 9.22, 2.58], [4.45, 8.92, 10.03], [3.85, 0.69, 9.34], [4.09, 1.94, 9.01], [7.78, 5.84, 5.37], [5.77, 8.39, 6.54], [6.08, 1.13, 0.68], [7.13, 6.56, 9.79], [8.66, 2.1, 3.16], [2.26, 5.27, 6.72], [8.27, 10.14, 5.02], [2.89, 3.21, 1.76], [2.46, 6.55, 6.33], [4.3, 8.05, 4.0], [2.96, 4.42, 7.71], [5.71, 6.19, 2.56], [3.6, 4.6, 10.52], [0.92, 5.74, 9.94], [7.91, 8.94, 7.86], [9.32, 7.0, 1.76], [3.15, 1.74, 2.05], [6.52, 9.37, 7.41], [8.31, 9.77, 9.06], [4.26, 5.83, 10.02], [1.21, 8.26, 9.53], [3.54, 10.09, 9.84], [1.82, 7.1, 1.2], [3.92, 4.01, 1.1], [1.3, 7.07, 10.38]], "H": [[4.84, 4.21, 1.61], [9.69, 6.65, 0.8], [6.09, 5.26, 2.14], [8.12, 1.6, 2.35], [7.86, 6.85, 4.95], [9.3, 9.49, 9.45], [7.09, 0.73, 0.67], [5.68, 1.91, 3.46], [5.1, 6.93, 7.83], [0.19, 8.43, 9.13], [3.24, 7.15, 6.79], [4.86, 5.68, 9.13], [7.67, 9.28, 5.33], [9.64, 8.96, 0.98], [10.53, 5.04, 7.41], [9.09, 1.29, 3.74], [1.54, 6.16, 1.67], [0.7, 5.16, 0.28], [7.34, 8.87, 1.56], [3.46, 6.54, 9.76], [4.4, 8.22, 9.2], [0.47, 8.99, 6.94], [5.3, 8.48, 3.99], [1.82, 8.2, 8.59], [5.93, 9.59, 8.29], [6.9, 8.63, 3.25], [3.85, 8.34, 3.05], [5.38, 0.31, 0.83], [2.03, 3.24, 1.08], [7.57, 0.24, 4.51], [6.98, 6.32, 0.27], [3.56, 1.28, 1.15], [5.52, 6.92, 1.78], [6.23, 8.35, 5.56], [4.17, 8.37, 0.36], [8.62, 0.05, 5.92], [4.76, 8.79, 6.4], [8.65, 9.06, 7.07], [9.72, 6.38, 2.56], [6.53, 6.61, 3.16], [1.47, 4.74, 6.22], [6.01, 1.82, 1.52], [10.03, 6.69, 5.24], [5.49, 9.22, 10.15], [3.73, 8.54, 4.78], [4.87, 6.28, 0.21], [8.47, 5.86, 6.23], [3.85, 1.55, 2.86], [7.9, 7.87, 8.08], [6.55, 10.31, 6.86], [8.18, 5.27, 3.31], [9.3, 4.95, 1.21], [8.23, 6.92, 1.77], [8.15, 6.95, 9.7], [7.61, 9.61, 9.88], [2.92, 7.12, 1.32], [7.14, 10.24, 2.65], [3.94, 4.84, 7.92], [6.43, 7.33, 9.51]], "N": [[1.39, 8.42, 3.98], [6.85, 1.73, 8.34], [4.8, 2.48, 6.36], [2.8, 3.16, 4.58], [9.1, 3.96, 1.17], [0.14, 6.07, 4.82], [5.72, 7.04, 7.04], [10.54, 3.08, 5.46], [5.79, 2.85, 3.81], [8.72, 4.38, 9.01], [2.67, 5.77, 3.59], [4.93, 5.06, 5.08], [1.97, 1.69, 6.82], [0.75, 9.87, 6.51], [9.0, 1.82, 10.11], [6.31, 4.44, 7.5], [0.89, 0.52, 9.36], [7.7, 2.63, 5.89], [1.59, 9.93, 1.48], [6.63, 3.67, 10.18], [9.67, 1.33, 7.51], [0.72, 3.28, 9.39], [1.21, 0.77, 4.09], [0.39, 1.79, 1.37], [0.47, 4.0, 3.1]], "Si": [[2.2, 4.14, 3.23], [10.37, 4.74, 8.85], [1.54, 0.86, 2.31], [4.52, 3.37, 4.92], [5.81, 2.2, 9.75], [1.77, 9.87, 10.28], [2.15, 4.32, 9.43], [8.39, 1.01, 8.72], [1.07, 8.45, 2.22], [10.01, 2.94, 2.2], [1.69, 6.82, 4.66], [1.55, 2.13, 5.19], [3.39, 2.59, 7.43], [0.17, 1.87, 10.21], [0.59, 9.79, 4.74], [6.39, 2.74, 7.04], [0.79, 0.67, 7.62], [7.48, 3.12, 4.19], [6.11, 5.6, 6.22], [9.3, 2.46, 6.37], [7.07, 4.88, 8.98], [8.34, 3.38, 10.36], [10.13, 4.52, 4.47], [4.35, 6.18, 3.84]]}}, "density": {"method": "It's an input.", "g_per_cm3": 2.08}, "pressure": {"method": "The static pressure at that density, in r²SCAN+rVV10 by our DFT code.", "known_error": "It was within 1.5 GPa of VASP's in 19 films. It depends on the quench, and isn't a prediction of a deposited film's stress.", "gpa": 2.4}, "thermal_conductivity": {"method": "Calculated by the harmonic theory of Allen and Feldman, in r²SCAN+rVV10 without spin, by our plane-wave PAW DFT code. That relaxed the cell's atoms again at its volume, to 0.003 eV/Å, and found its force constants by perturbation theory, at 500 eV and the k-point (¼, ¼, ¼). They were interpolated to 4×4×4 wavevectors. The long-ranged forces of the Born charges are left out in this cell, where the filled and empty levels at that k-point, which may be a defect's, lie within 0.5 eV, and the levels there are smeared by 0.05 eV. A mode's diffusivity sums its couplings to the others by the heat flux, and we gave that sum's delta function a Gaussian's standard deviation of 1.9 meV, which is four spacings of the lower half of the modes. The modes have Bose–Einstein statistics, and the structure is frozen at every temperature. Anharmonicity, the long free paths of sound waves, any electrons' heat and a film's interfaces are left out.", "known_error": "It failed its check, and can read far too low. For 17 films of silicon nitride, silicon and carbon at room temperature, it gave a median 0.7 of the measured value, and 0.4 to 1.0 for eight in ten. It told them apart no better than one constant does. Hydrogenated silicon came out at a third of the measured value, and a bulk diamond-like carbon at under a tenth. Three carbon films read 0.8 to 1.5 at room temperature, and 0.4 to 0.9 at 100 K.", "at_300_k_w_per_m_k": 0.827, "along_x_y_and_z_at_300_k_w_per_m_k": [0.873, 0.765, 0.841], "by_temperature_w_per_m_k": {"100 K": 0.359, "150 K": 0.539, "200 K": 0.668, "250 K": 0.76, "300 K": 0.827, "400 K": 0.914, "500 K": 0.965, "600 K": 0.998}}, "notes_on_the_results": {"remarks": ["The cells together hold free molecules, which a real film might lose: 2 C2H6, 3 CH4."]}, "run_times": ["r²SCAN+rVV10 relaxation, perturbation theory and Allen–Feldman sums in our DFT code (141 atoms): 736 s on 16 vCPUs (AMD EPYC)."]}